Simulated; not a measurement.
{"material": "P-6m2 MoP(10-10) on Cmmm Nb₅B₆(010)", "family": "joints between two conductors", "design": {"substrate": "Nb5B6", "film": "MoP", "fit": 1}, "method": "One abrupt interface between two stoichiometric slabs in vacuum, at 0 K, with the film strained to the substrate. Indices are on the axes of each space group's standard setting. Each crystal was relaxed beforehand in r²SCAN+rVV10 in VASP. The learned potential PET-MAD ranked its faces and endings, and with D3 chose the arrangement, and but for magnetic metals and some other magnets set the film's thinning and inner displacements and each slab's far face, which DFT holds as they are. r²SCAN+rVV10 in our DFT code (PAW, 480 eV, dipole correction) relaxed up to 6 Å on each side of the interface, and the same atoms of each slab alone, for up to three pairs of endings. The values are those of the pair with the highest work of separation less the cost of its two cuts, which is the potential's less what the bare slabs gain in DFT.", "check_against_measurements": {"summary": "The works were compared with published values for 30 pairs. The 6 pairs of solid elements, whose values rest on estimated surface energies, were 0.27 J/m² off (root mean square), but the 24 of a metal on a carbide, nitride or boride, mostly measured as liquid drops and then raised by 28% (the median by which the solid metals' calculated surface energies exceed their liquids' measured surface tensions), were 1.3 J/m² too high on average, and their differences hardly beat predicting none (1.15 against 1.26 J/m²). The work functions of 41 faces, nearly all of elements, were 0.31 eV off, and 0.11 eV too low on average. Works between other compounds, and the distance, are unchecked. About a fifth of the library was added after this comparison: most of its magnets, ordered alloys and semimetals, every crystal of over 24 atoms, and those with Pr, Nd or a noble gas.", "properties": {"work of separation": {"bar": "missed, with an error in a change of 1.18 J/m², against a bar of 0.45 and 1.44 for predicting no change", "least_change_taken_as_resolved": "1.45 J/m²"}, "contact potential": {"bar": "missed, with an error in a change of 0.41 eV, against a bar of 0.30 and 0.82 for predicting no change", "least_change_taken_as_resolved": "0.45 eV"}}}, "warnings": ["Nothing tests how far the two crystals would react in time, or whether this interface could be grown. Other faces, endings or oxygen contents can give very different values."], "substrate": {"formula": "Nb5B6", "space_group": "Cmmm", "lattice_lengths_A": [3.152, 22.757, 3.299], "face": "(010)", "cells_in_the_ending": 1, "outer_planes_before_relaxing": "Nb, B at 0.7 Å, B at 1.8 Å, Nb at 2.5 Å", "on_the_relaxed_bare_face": "each element's outermost atom lies at a depth of 0.0 Å for Nb and 0.8 Å for B", "bare_work_function_eV": 4.07}, "film": {"formula": "MoP", "space_group": "P-6m2", "lattice_lengths_A": [3.229, 3.229, 3.18], "face": "(10-10)", "cells_in_the_ending": 1, "outer_planes_before_relaxing": "P, Mo at 0.9 Å, P at 2.8 Å", "on_the_relaxed_bare_face": "each element's outermost atom lies at a depth of 0.0 Å for P and 1.0 Å for Mo", "note": "The lattice lengths are the unstrained crystal's, and the bare levels the strained film's.", "bare_work_function_eV": 5.44}, "fit": "1 cell of MoP(10-10) on 1 of Nb₅B₆(010), with [0001] along [100], in 10.4 Å² and 32 atoms; the film is strained by +2.2% and −0.9% in the plane and −0.1% along its normal", "values": {"work_of_separation_J_per_m2": 5.48, "shortest_distance_across_A": 2.51, "contact_potential_eV": 1.37}, "standard_errors": {"work_of_separation_J_per_m2": 0.1}, "definitions": {"work_of_separation_J_per_m2": "The energy to part the interface into two relaxed slabs, with the film still strained.", "shortest_distance_across_A": "The shortest distance between an atom of the substrate and one of the film.", "contact_potential_eV": "The film's work function less the substrate's, on the bare faces that join.", "standard_errors": "Rough allowances for tied endings, a field in a slab, charge in r²SCAN's bands or a semimetal's gap on the k-mesh. They aren't statistical, and leave out the method's own error."}, "search": ["the learned potential PET-MAD, with D3's dispersion, relaxed 32 placings of 2 pairs of endings, and has a work of separation of 5.52 J/m² for this one", "Nb₅B₆ ends, before relaxing and in one cell of its face, in Nb, B at 0.7 Å, B at 1.8 Å, Nb at 2.5 Å", "MoP ends, before relaxing and in one cell of its face, in P, Mo at 0.9 Å, P at 2.8 Å"], "other_endings": ["in the same DFT with Nb₅B₆ ending in Nb, B at 0.7 Å, B at 1.7 Å, Nb at 2.6 Å, which ranks 0.20 J/m² behind: contact potential +1.37 eV and work of separation 5.28 J/m², with a bare work function of 4.07 eV for Nb₅B₆ and P–Nb nearest across (its joined cell's furthest atom, of Nb, moved 0.09 Å)", "another pair of endings ties with the first, in this ranking or in the potential's alone, so its values could have come first"], "bonding": "shortest distance across 2.51 Å (P–Nb, the film's atom first); contacts within 1.17 times their covalent radii and 0.7 Å of both atoms' shortest: P–Nb 19.2 per nm² at 2.51 Å", "structure": {"cell_A": [[3.152, 0.0, 0.0], [0.0, 3.299, 0.0], [0.0, 0.0, 48.0]], "symbols": "Nb B B Nb B B Nb Nb B B Nb Nb B B Nb B B Nb Nb B B Nb Mo P Mo P Mo P Mo P Mo P", "substrate_atoms": 22, "positions_from_the_learned_potential_A": [[1.57, 3.3, 6.63], [3.15, 1.65, 7.34], [1.57, 1.65, 8.28], [3.15, 3.3, 9.18], [1.57, 1.65, 10.08], [3.15, 1.65, 11.03], [1.58, 0.0, 11.76], [0.0, 1.65, 13.59], [1.58, 0.0, 14.34], [3.15, 0.0, 15.37], [1.58, 1.65, 16.12], [0.0, 0.0, 17.94], [1.58, 1.65, 18.68], [0.0, 1.65, 19.64], [1.58, 0.0, 20.54], [3.15, 1.65, 21.44], [1.58, 1.65, 22.41], [0.0, 3.3, 23.13], [1.58, 1.65, 24.96], [0.0, 0.0, 25.73], [1.58, 0.0, 26.65], [0.0, 1.65, 27.57], [0.0, 0.01, 41.37], [1.58, 1.66, 40.69], [0.0, 1.66, 38.78], [1.58, 0.01, 37.86], [0.0, 0.01, 35.99], [1.58, 1.66, 35.07], [0.0, 1.66, 33.21], [1.58, 0.01, 32.29], [0.0, 0.01, 30.44], [1.58, 1.65, 29.51]], "relaxed_positions_A": [[1.57, 3.3, 6.63], [3.15, 1.65, 7.34], [1.57, 1.65, 8.28], [3.15, 3.3, 9.18], [1.57, 1.65, 10.08], [3.15, 1.65, 11.03], [1.58, 0.0, 11.76], [0.0, 1.65, 13.59], [1.58, 0.0, 14.34], [3.15, 0.0, 15.37], [1.58, 1.65, 16.12], [0.0, 0.0, 17.94], [1.58, 1.65, 18.68], [0.0, 1.65, 19.64], [1.58, 0.0, 20.54], [3.15, 1.65, 21.44], [1.58, 1.65, 22.41], [0.0, 3.3, 23.13], [1.58, 1.65, 24.98], [0.0, 0.0, 25.75], [1.58, 0.0, 26.68], [0.0, 1.65, 27.58], [0.0, 0.0, 41.4], [1.58, 1.65, 40.73], [0.0, 1.65, 38.82], [1.57, 0.01, 37.9], [0.0, 0.01, 36.03], [1.58, 1.66, 35.1], [0.0, 1.65, 33.24], [1.58, 0.01, 32.32], [0.0, 0.0, 30.45], [1.58, 1.65, 29.53]], "largest_force_eV_per_A": 0.02}, "run_times": ["structure search with the learned potential PET-MAD and D3 (32 atoms): 109 s on 16 vCPUs (AMD EPYC).", "r²SCAN+rVV10 relaxation of a slab in our DFT code, 5 runs (10 to 32 atoms): 32 to 131 s each on 16 vCPUs (Intel Xeon).", "r²SCAN+rVV10 single point of a slab in our DFT code, 5 runs (10 to 32 atoms): 20 to 99 s each on 16 vCPUs (Intel Xeon)."]}